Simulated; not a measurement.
{"formula": "MgRu2B2", "space_group": "P4/mbm", "property": "optical response and colour of a metal", "method": {"name": "r²SCAN", "program": "dft", "known_error": "In our tests on 21 metals, its reflectance near 633 nm missed the measured one by 4 percentage points in the median, but by 19 to 28 in copper, TiN and AuAl₂, and in an earlier test by 38 in VN."}, "notes": ["The spectrum is that of independent particles, without local fields or spin–orbit coupling. The free electrons' damping isn't calculated, but taken as 0.1 eV. The transitions between bands are smeared by 0.1 eV, and their lifetimes, which would smooth peaks and dips, are left out.", "A reflectance is a flat surface's at normal incidence, and the colour is that of its mirror reflection in daylight. They and ε are means over polarisations. The film is free-standing and has that mean ε, and the sunlight is AM1.5G. The sphere is far smaller than the wavelength, and a value for a range is a mean over photon energy. The dip is the lowest clear local minimum from 390 to 750 nm, and its place is only rough.", "The lowest plasmon is taken as the first energy at which ε₁ rises through zero with an ε₂ under 2, or under 5 if that zero is sharp. The strongest peak of energy loss can lie far higher. Over 8 eV ε₁ often grazes zero, so the plasmon can be many eV wide, and another zero could have counted. Its energy hasn't been tested against measurement."], "structure": {"cell": {"a": 6.073, "c": 2.869}, "sites": [["Mg", "2a", 0, 0, 0], ["Ru", "4h", 0.1607, 0.6607, 0.5], ["B", "4g", 0.382, 0.882, 0]], "relaxed_in": "r²SCAN", "starting_structure": "a calculated one from the Alexandria database"}, "values": {"unscreened_plasma_energy_of_free_electrons_eV": 3.18, "least_unscreened_plasma_energy_over_polarisations_eV": 2.65, "polarisation_of_plasmon_and_onset": "along c", "lowest_plasmon_eV": 15.89, "interband_onset_eV": null, "reflectance_percent": {"450 nm": 40, "550 nm": 52, "633 nm": 55, "650 nm": 56}, "permittivity_at_633_nm": {"ε1": 1.1, "ε2": 19}, "dip_in_reflectance": {"wavelength_nm": 420, "reflectance_percent": 33}, "interband_ε2": {"0.5 eV": 12, "0.75 eV": 20, "1 eV": 58, "1.25 eV": 31, "1.5 eV": 24, "2 eV": 19, "3 eV": 8.7, "5 eV": 7.8}, "colour_CIELAB": {"L*": 77, "a*": -2, "b*": 12, "C*": 12}, "sunlight_absorbed_by_an_opaque_piece_percent": 47, "daylight_through_a_10_nm_film_percent": 30, "width_of_hyperbolic_range_eV": 0.21, "absorption_of_a_small_sphere_in_water_um2_per_um3": {"400 to 700 nm": 17, "700 to 1350 nm": 4.1}, "mean_interband_ε2_from_800_to_2500_nm": 31}, "ground_state": {"method": "r²SCAN", "program": "dft", "energy_above_hull_meV_per_atom": 94, "magnetic_order": "none"}, "notes_on_the_results": {"notes": ["The free electrons' plasma energy is 3.18 eV (2.6 across c and 4.0 along c). The plasmon is given for light polarised along c, where the crystal conducts best. That polarisation's ε₁ first rises through zero at 0.78 eV, but with an ε₂ of 7.0 that is too damped to count as a plasmon. The lowest zero that is sharp, or has little loss, is the plasmon at 15.89 eV.", "Up to 8 eV, the mean ε₂ of the transitions between bands has local peaks of 60 at 1.0 eV, 14 at 3.7 eV and 12 at 7.0 eV. For light polarised along c, the ε₂ of the transitions between bands is already over 1 at 0.3 eV, the lowest energy that is looked at, so no onset is given. But it falls under 1 higher up. Counting only energies below 5 eV, it stays there longest from 0.31 eV, and that stretch ends at 0.60 eV. A clear window, in which it stays under 1 just above the plasmon, is looked for only where the plasmon lies under 5 eV.", "At 633 nm, by axis, ε is −5.8 + 20i across c and 15 + 17i along c. Depending on the polarisation, it reflects 60% across c and 46% along c, a contrast of 13 points by the unrounded values.", "Between 0.5 and 5 eV, a small sphere of it in water absorbs with its most prominent peak at 2.74 eV, where its cross-section for each volume is 29 μm² per μm³ and ε is −1.4 + 6.6i for the polarisation that absorbs most. By 5 eV that cross-section has risen further, to 41. The sphere's plasmon needs ε₁ near −3.5 and a small ε₂.", "From 0.49 eV to 0.70 eV the crystal is hyperbolic: ε₁ is negative for one polarisation and positive for another, and in both larger in size than ε₂. The loss matters least at 0.65 eV, where ε is 41 + 23i across c and −13 + 7.1i along c. Its lower end is set by the positive ε₁, and just beyond it ε is 22 + 23i across c. Its upper end is set by the negative ε₁, and just beyond it ε is −6.4 + 6.5i along c."]}, "run_times": {"this_property": ["r²SCAN single point with independent-particle optics (10 atoms, 550 k-points, 275-point k-mesh for the optics, 106 bands, k·p interpolation between the k-points): 60 s on 4 vCPUs (Intel Xeon)."]}}